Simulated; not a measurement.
{"formula": "Ba3FeRu2O9", "space_group": "P6_3mc", "property": "plasma frequency and Fermi velocity", "method": {"name": "r²SCAN+U (U = 2.5 eV on Fe)", "program": "The DFT code and BoltzTraP2 26.3.1", "known_error": "In our tests on 28 metals, its plasma frequencies missed the measured ones by 13% in the median and were mostly too high, most of all in the magnets Fe and FeSn, at 1.7 and 2.6 times the measured."}, "notes": ["BoltzTraP2 interpolated the bands from 183 irreducible k-points. The sums over the Fermi surface are at 300 K, without spin–orbit coupling. The plasma frequency is Drude's, unscreened. All electrons are taken to have one mean free path λ, which isn't calculated. Correlations that make electrons heavier are left out.", "These figures depend on the U, and this method can leave a real Mott insulator metallic.", "These are the figures of the magnetic order that is given, and can change much with that order.", "The remaining notes are on the crystal's structure and ground state.", "r²SCAN+U can choose the wrong magnetic order, or give one to a crystal that really has none."], "caution": "Some of these results are doubtful; see the notes after them.", "structure": {"cell": {"a": 5.739, "c": 14.088}, "sites": [["Ba", "2a", 0, 0, 0], ["Ba", "2b", "1/3", "2/3", 0.1563], ["Ba", "2b", "1/3", "2/3", 0.8423], ["Fe", "2b", "1/3", "2/3", 0.5989], ["Ru", "2a", 0, 0, 0.2486], ["Ru", "2b", "1/3", "2/3", 0.4089], ["O", "6c", 0.163, 0.837, 0.6692], ["O", "6c", 0.1659, 0.8341, 0.329], ["O", "6c", 0.4849, 0.5151, 0.4957]], "relaxed_in": "r²SCAN+U (U = 2.5 eV on Fe)", "starting_structure": "a calculated one from the Alexandria database"}, "values": {"plasma_frequency_eV": 1.74, "rms_fermi_velocity_1e5_m_per_s": 3.14, "resistivity_times_mean_free_path_1e-16_ohm_m2": 51.5, "lowest_plasma_frequency_eV": 0.05, "highest_plasma_frequency_eV": 2.13, "resistivity_times_mean_free_path_along_best_axis_1e-16_ohm_m2": 34.4, "resistivity_times_mean_free_path_along_worst_axis_1e-16_ohm_m2": null}, "ground_state": {"method": "r²SCAN+U", "program": "dft", "energy_above_hull_meV_per_atom": 7, "magnetic_order": "antiferromagnetic"}, "notes_on_the_results": {"notes": ["The plasma frequency is 2.13 eV in the ab plane and 0.05 along c, with a root mean square of 1.74. On their own k-mesh, these sums have 0.16 states per eV and atom at the Fermi level.", "The resistivity times λ is 34.4 × 10⁻¹⁶ Ω m² in the ab plane and 42000 along c, with a harmonic mean of 51.5. A product of over 999 isn't given as a value, since it is only rough, and the k-mesh's noise can make it far too low.", "A plasma frequency under 0.2 eV may be mostly the k-mesh's noise.", "The remaining notes are on the crystal's structure and ground state.", "The crystal lies 7 meV per atom above another structure of this formula, one from the Materials Project in space group P6_3/mmc.", "The Ru ions lie on a symmetry axis and, by a rough count from the net moment, may have their d level partly filled, and no run started from a Jahn–Teller distortion that alternates from ion to ion. So r²SCAN+U could have missed a gap that needs such a distortion, or an order of the orbitals or charges.", "The crystal comes out as a metal with its U, which suits insulators: a U favours moments, and an order of charges or orbitals that would open a gap can be missed.", "The ground state leaves out spin–orbit coupling, which is strong on Ru, and can change or remove the moments, and with them the order and any gap."]}, "run_times": {"this_property": ["r²SCAN+U single point with band energies, 5 runs (30 atoms, 324 k-points, spin-polarised): from 70 s (bands at 35 k-points) to 5.5 min (bands at 320 k-points) on 16 vCPUs (AMD EPYC), summing to 16 min.", "BoltzTraP2, band interpolation and Boltzmann transport, 3 runs (30 atoms, 10 bands): from 2 s (35 irreducible k-points) to 3 s (183 irreducible k-points) on 4 vCPUs (AMD EPYC), summing to 8 s.", "Together these used 4.2 vCPU-hours."]}}